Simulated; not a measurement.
{"formula": "TiV2Mo3B4", "space_group": "Amm2", "property": "optical response and colour of a metal", "method": {"name": "r²SCAN", "program": "dft", "known_error": "In our tests on 21 metals, its reflectance near 633 nm missed the measured one by 4 percentage points in the median, but by 19 to 28 in copper, TiN and AuAl₂, and in an earlier test by 38 in VN."}, "notes": ["The spectrum is that of independent particles, without local fields or spin–orbit coupling. The free electrons' damping isn't calculated, but taken as 0.1 eV. The transitions between bands are smeared by 0.1 eV, and their lifetimes, which would smooth peaks and dips, are left out.", "A reflectance is a flat surface's at normal incidence, and the colour is that of its mirror reflection in daylight. They and ε are means over polarisations. The film is free-standing and has that mean ε, and the sunlight is AM1.5G. The sphere is far smaller than the wavelength, and a value for a range is a mean over photon energy.", "The lowest plasmon is taken as the first energy at which ε₁ rises through zero with an ε₂ under 2, or under 5 if that zero is sharp. The strongest peak of energy loss can lie far higher. Over 8 eV ε₁ often grazes zero, so the plasmon can be many eV wide, and another zero could have counted. Its energy hasn't been tested against measurement."], "values": {"unscreened_plasma_energy_of_free_electrons_eV": 3.23, "least_unscreened_plasma_energy_over_polarisations_eV": 3.12, "polarisation_of_plasmon_and_onset": "none, as they are those of the mean ε", "lowest_plasmon_eV": 23.76, "interband_onset_eV": null, "reflectance_percent": {"450 nm": 52, "550 nm": 55, "633 nm": 57, "650 nm": 57}, "permittivity_at_633_nm": {"ε1": 4.4, "ε2": 28}, "interband_ε2": {"0.5 eV": 90, "0.75 eV": 55, "1 eV": 43, "1.25 eV": 35, "1.5 eV": 30, "2 eV": 28, "3 eV": 20, "5 eV": 14}, "colour_CIELAB": {"L*": 79, "a*": 1, "b*": 3, "C*": 3}, "sunlight_absorbed_by_an_opaque_piece_percent": 41, "daylight_through_a_10_nm_film_percent": 18, "width_of_hyperbolic_range_eV": 0.0, "absorption_of_a_small_sphere_in_water_um2_per_um3": {"400 to 700 nm": 11, "700 to 1350 nm": 4.1}, "mean_interband_ε2_from_800_to_2500_nm": 46}, "structure": {"cell": {"a": 3.127, "b": 8.264, "c": 8.345}, "sites": [["Ti", "2a", 0, 0, 0], ["V", "4e", 0.5, 0.2498, 0.0719], ["Mo", "2a", 0, 0, 0.6419], ["Mo", "4d", 0, 0.1786, 0.3226], ["B", "2b", 0.5, 0, 0.2095], ["B", "2b", 0.5, 0, 0.4323], ["B", "4e", 0.5, 0.111, 0.8228]], "relaxed_in": "r²SCAN", "starting_structure": "a calculated one, made by putting other elements into a structure from the Materials Project or the Crystallography Open Database and relaxing it with the learned potential PET-OMat"}, "ground_state": {"method": "r²SCAN", "program": "dft", "energy_above_hull_meV_per_atom": 2, "magnetic_order": "none"}, "notes_on_the_results": {"notes": ["The free electrons' plasma energy is 3.23 eV (3.3 along a, 3.2 along b and 3.1 along c). The mean ε₁ first rises through zero at 0.88 eV, but with an ε₂ of 47 that is too damped to count as a plasmon. The lowest zero that is sharp, or has little loss, is the plasmon at 23.76 eV.", "The mean ε₂ of the transitions between bands is already over 1 at 0.3 eV, the lowest energy that is looked at, so no onset is given. A clear window, in which it stays under 1 just above the plasmon, is looked for only where the plasmon lies under 5 eV.", "At 633 nm, depending on the polarisation, it reflects 55% along a, 58% along b and 58% along c, a contrast of 4 points by the unrounded values.", "The absorption of a small sphere of it in water has no strong, clear peak between 0.5 and 5 eV, but rises to 37 μm² per μm³ by 5 eV. The sphere's plasmon needs ε₁ near −3.5 and a small ε₂.", "From 3.49 eV to 5.05 eV, ε₁ is negative for one polarisation and positive for another, and that is the widest of several such stretches. But to count as hyperbolic it has to be larger in size than ε₂ in both, and no such range is 0.05 eV wide. Within that stretch it comes nearest at 4.43 eV, where ε is 2.4 + 16i along a, −0.90 + 16i along b and −2.2 + 15i along c."]}, "run_times": {"this_property": ["r²SCAN single point with independent-particle optics (10 atoms, 576 k-points, 144-point k-mesh for the optics, 115 bands, k·p interpolation between the k-points): 76 s on 4 vCPUs (AMD EPYC)."]}}